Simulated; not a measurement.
{"formula": "Sn2GeSe3", "space_group": "Immm", "property": "electric field gradients and quadrupole couplings", "method": {"name": "r²SCAN+rVV10", "program": "dft", "known_error": "These runs use's own PAW data, which differ from the ground state's."}, "notes": ["The gradients are for atoms at rest. Vzz is the tensor's principal value of largest size. A coupling is the size of eQVzz/h, for the isotope's tabulated quadrupole moment Q (Stone, IAEA, INDC(NDS)-0833, 2021). A site's number counts its element's sites in the structure's order.", "Spin–orbit coupling is left out, which can move the gradients at and beside Sn. In our tests it moved some heavy elements' by next to nothing, and Bi's in Bi₂Se₃ by over half.", "The remaining notes are on the crystal's structure and ground state.", "The ground state's two gaps alone don't show whether spin–orbit coupling has inverted the bands."], "caution": "Some of these results are doubtful; see the notes after them.", "structure": {"cell": {"a": 4.129, "b": 5.872, "c": 12.451}, "sites": [["Sn", "4i", 0, 0, 0.332], ["Ge", "2a", 0, 0, 0], ["Se", "2d", 0.5, 0, 0.5], ["Se", "4j", 0.5, 0, 0.1558]], "relaxed_in": "r²SCAN+rVV10", "starting_structure": "a calculated one from the Alexandria database"}, "values": {"sites": {"Sn": {"Vzz_1e21_V_per_m2": -1.37, "asymmetry": 0.13}, "Ge": {"Vzz_1e21_V_per_m2": 2.72, "asymmetry": 0.04, "Vzz_axis": "along b (towards a neighbouring Se)", "isotope": "73Ge", "quadrupole_coupling_size_MHz": 12.9, "highest_NQR_line_MHz": 2.15}, "Se1": {"Vzz_1e21_V_per_m2": -1.17, "asymmetry": 0.21}, "Se2": {"Vzz_1e21_V_per_m2": 0.66, "asymmetry": 0.43}}}, "ground_state": {"method": "r²SCAN+rVV10", "program": "dft", "energy_above_hull_meV_per_atom": 67, "magnetic_order": "none"}, "notes_on_the_results": {"notes": ["By Löwdin's projections in the DFT code, Ge's p orbital along the axis of Vzz holds 0.61 electrons, and the two across it 0.65 each on average. These counts move charge from anions to cations, so they compare only between sites with like neighbours, and to about 0.03 electron. In our tests an imbalance of under 0.2 electron followed the gradient poorly.", "At Sn, Se1 and Se2, a coarser mesh of k-points may change the gradient by up to a quarter, or by 0.04 × 10²¹ V/m² where it is small.", "The remaining notes are on the crystal's structure and ground state.", "The ground state's bands, in r²SCAN+rVV10, touch or overlap only slightly, and that functional can close a real gap."]}, "run_times": {"this_property": ["r²SCAN+rVV10 single point with electric field gradients (6 atoms, 2,880 k-points): 2.7 min on 4 vCPUs (Intel Xeon).", "r²SCAN+rVV10 single point with electric field gradients on a coarser k-mesh as a check (6 atoms, 1,280 k-points): 1.9 min on 4 vCPUs (Intel Xeon).", "r²SCAN+rVV10 single point (6 atoms, 243 k-points): 18 s on 4 vCPUs (AMD EPYC).", "Together these used 20 vCPU-minutes."]}}